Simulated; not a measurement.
{"formula": "SrSiO3", "space_group": "P-1", "property": "point defect", "of": {"defect": "P on Si's site", "site": ["Si", "2i", 0.2691, 0.7698, 0.9786]}, "method": {"name": "HSE06 supercell at one k-point, with the atoms held where r²SCAN left them after a search in PBEsol, and corrected for its size", "program": "VASP 6.6.1, with our DFT code for the band gap and the permittivities, and pydefect 0.10.1 for the correction", "known_error": "Twenty donors' levels were 0.13 eV from measured ones on average, but the eight deeper than 0.1 eV were 0.3 off and the worst 1.2."}, "notes": ["Only the nearest neighbours are listed, so longer bonds may be left out.", "The remaining notes are on the crystal's structure and ground state.", "A real form can lie above another if it is made at high pressure or temperature. DFT can also misrank two forms, as r²SCAN puts rutile above anatase, and hcp Co above bcc.", "The gap in r²SCAN is typically 20 to 30% too narrow, by our tests."], "caution": "Some of these results are doubtful; see the notes after them.", "values": {"host_band_gap_eV": 6.19, "stable_charges": null, "transition_levels": [{"charges": "+1/-1", "above_valence_band_eV": null, "below_conduction_band_eV": null}]}, "structure": {"cell": {"a": 6.944, "b": 6.957, "c": 9.705, "alpha": 69.54, "beta": 83.24, "gamma": 75.49}, "sites": [["Sr", "2i", 0.0789, 0.4124, 0.3373], ["Sr", "2i", 0.2402, 0.251, 0.9976], ["Sr", "2i", 0.4127, 0.7704, 0.349], ["Si", "2i", 0.0445, 0.0179, 0.7044], ["Si", "2i", 0.2691, 0.7698, 0.9786], ["Si", "2i", 0.3849, 0.6636, 0.7071], ["O", "2i", 0.0318, 0.7413, 0.3943], ["O", "2i", 0.1335, 0.6034, 0.0554], ["O", "2i", 0.1363, 0.1009, 0.2611], ["O", "2i", 0.1373, 0.9937, 0.862], ["O", "2i", 0.2342, 0.8939, 0.622], ["O", "2i", 0.2731, 0.4756, 0.7377], ["O", "2i", 0.3822, 0.8371, 0.0824], ["O", "2i", 0.4254, 0.3718, 0.4004], ["O", "2i", 0.4403, 0.6866, 0.8612]], "relaxed_in": "r²SCAN", "starting_structure": "a calculated one from the Materials Project"}, "ground_state": {"method": "r²SCAN", "program": "our DFT code", "energy_above_hull_meV_per_atom": 16, "magnetic_order": "none"}, "notes_on_the_results": {"notes": ["Charges from +1 to −1 were calculated, in a supercell of 90 atoms whose images lie 11.0 Å apart. There, at one mean-value k-point, away from Γ, VASP relaxed 14 defect structures with PBEsol, and then, with r²SCAN, the best at each charge that the defect held. A relaxation stops, often at its first step in the second functional, once it is predicted to gain under 4 meV more in the first or 8 meV in the second, and that gain is counted. One that runs out of steps may have up to 50 meV left. The size correction (after Kumagai and Oba) uses a static permittivity of 7.7 to 8.3 by axis. Of three sites it is on the one that is lowest at a charge of +1, by 0.12 and 0.13 eV in PBEsol. Its other charges were started only there, and on another site its levels may differ.", "VASP then ran HSE06 on three of the defect's structures and on the perfect cell, with the atoms held. Those are the states that were stable in r²SCAN or might become so, and the hybrid hasn't tested any other charge. The valence-band top is the perfect cell's highest level, moved by r²SCAN's step from its k-point to the true top, and the gap of 6.2 eV is HSE06's by our DFT code.", "As the Fermi level rises through the gap, the defect's charge seems to go from +1 to −1. (+1/−1) isn't settled: at a charge of 0, the study in r²SCAN, with self-interaction taken out, traps its electron, and the hybrid binds it less than that study does, and by under 0.6 eV if at all, on a structure from that study. Whatever that state's energy, the charges +1 and −1 cross 4.91 eV above the valence-band top and 1.28 eV below the conduction-band bottom, so the donor level is at least that deep. The charge of −1 may not be stable at all, since the state at a charge of 0 may lie lower.", "Counting from the valence-band top, the study from r²SCAN's energies, in the same gap, has (+1/0) at 4.77 eV; (0/−1) at 4.80 eV. That study's energy at a charge of 0 isn't plain r²SCAN's, whose self-interaction tends to spread a carrier. The trapped electron's energy is taken from its orbital, as calculated in the same structure without that carrier. Not all of that study's levels are settled.", "At a charge of +1, it has 4 O at 1.50 to 1.59 Å, where Si had 4 O at 1.60 to 1.69 Å. At a charge of −1, it has 3 O at 1.57 to 1.77 Å, where Si had 4 O at 1.60 to 1.69 Å (of which 1 O is now 2.86 Å away), and lies 0.3 Å off the site, and one O atom has moved 1.3 Å away from the defect's site.", "With self-interaction taken out, the study in r²SCAN traps an electron 1.42 eV from the conduction-band bottom, at a charge of 0. Methods can differ by half an eV or more on such a carrier, even on one structure.", "These further numbers aren't settled. A state at a charge of 0 isn't counted, since a carrier is bound less than in r²SCAN with its self-interaction taken out. If it is counted, then by HSE06's own states, at +1, 0 and −1, the metastable (+1/0) lies 0.19 eV below the conduction-band bottom.", "HSE06 often makes so wide a gap too narrow, by a few tenths of an eV or, in the widest, by over 2 eV, so levels may lie further from one edge or both than is given, and one just inside the true gap may be missed.", "The remaining notes are on the crystal's structure and ground state.", "The crystal lies 16 meV per atom above another structure of this formula, a measured one (COD 2006166) in space group C2/c."]}, "run_times": {"this_property": ["Our DFT code, r²SCAN single point (30 atoms, 24 k-points): 8 s on 16 vCPUs (AMD EPYC).", "Our DFT code, HSE06 single point with band energies (30 atoms, 18 k-points, bands at 3 k-points): 2.3 min on 16 vCPUs (AMD EPYC).", "Our DFT code, r²SCAN single point with band energies (30 atoms, 60 k-points, bands at 4 k-points): 12 s on 16 vCPUs (AMD EPYC).", "Our DFT code, r²SCAN DFPT Γ-point phonons, permittivity and Born charges with their ground state (30 atoms, 24 k-points, further k-points of its own for the field's response): 94 s on 16 vCPUs (AMD EPYC).", "pydefect, finite-size charge corrections, 18 runs: 2 to 3 s each on 4 vCPUs (AMD EPYC), summing to 46 s.", "Its runs, timed or not, include those on the perfect crystal, and the semilocal search for the defect's structures."]}}